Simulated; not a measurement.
{"formula": "V2WMo3", "space_group": "Cmmm", "property": "optical response and colour of a metal", "method": {"name": "r²SCAN", "program": "dft", "known_error": "In our tests on 21 metals, its reflectance near 633 nm missed the measured one by 4 percentage points in the median, but by 19 to 28 in copper, TiN and AuAl₂, and in an earlier test by 38 in VN."}, "notes": ["The spectrum is that of independent particles, without local fields or spin–orbit coupling. The free electrons' damping isn't calculated, but taken as 0.1 eV. The transitions between bands are smeared by 0.1 eV, and their lifetimes, which would smooth peaks and dips, are left out.", "A reflectance is a flat surface's at normal incidence, and the colour is that of its mirror reflection in daylight. They and ε are means over polarisations. The film is free-standing and has that mean ε, and the sunlight is AM1.5G. The sphere is far smaller than the wavelength, and a value for a range is a mean over photon energy.", "The lowest plasmon is taken as the first energy at which ε₁ rises through zero with an ε₂ under 2, or under 5 if that zero is sharp. The strongest peak of energy loss can lie far higher. Over 8 eV ε₁ often grazes zero, so the plasmon can be many eV wide, and another zero could have counted. Its energy hasn't been tested against measurement."], "values": {"unscreened_plasma_energy_of_free_electrons_eV": 6.51, "least_unscreened_plasma_energy_over_polarisations_eV": 6.27, "polarisation_of_plasmon_and_onset": "none, as they are those of the mean ε", "lowest_plasmon_eV": 11.0, "interband_onset_eV": null, "reflectance_percent": {"450 nm": 57, "550 nm": 58, "633 nm": 59, "650 nm": 60}, "permittivity_at_633_nm": {"ε1": -2.2, "ε2": 26}, "interband_ε2": {"0.5 eV": 68, "0.75 eV": 49, "1 eV": 39, "1.25 eV": 38, "1.5 eV": 33, "2 eV": 26, "3 eV": 22, "5 eV": 17}, "plasmonic_quality_−ε1/ε2_at_633_nm": 0.08, "colour_CIELAB": {"L*": 81, "a*": 0, "b*": 1, "C*": 1}, "sunlight_absorbed_by_an_opaque_piece_percent": 34, "daylight_through_a_10_nm_film_percent": 16, "width_of_hyperbolic_range_eV": 0.0, "absorption_of_a_small_sphere_in_water_um2_per_um3": {"400 to 700 nm": 10, "700 to 1350 nm": 3.8}, "mean_interband_ε2_from_800_to_2500_nm": 43}, "structure": {"cell": {"a": 4.403, "b": 9.296, "c": 4.352}, "sites": [["V", "4i", 0, 0.3338, 0], ["W", "2a", 0, 0, 0], ["Mo", "2c", 0.5, 0, 0.5], ["Mo", "4j", 0, 0.1683, 0.5]], "relaxed_in": "r²SCAN", "starting_structure": "a calculated one from the Alexandria database"}, "ground_state": {"method": "r²SCAN", "program": "dft", "energy_above_hull_meV_per_atom": 21, "magnetic_order": "none"}, "notes_on_the_results": {"notes": ["The free electrons' plasma energy is 6.51 eV (6.9 along a, 6.3 along b and 6.3 along c). The mean ε₁ first rises through zero at 2.08 eV, but with an ε₂ of 26 that is too damped to count as a plasmon. The lowest zero that is sharp, or has little loss, is the plasmon at 11.00 eV.", "Up to 8 eV, the mean ε₂ of the transitions between bands has a local peak of 27 at 4.1 eV. It is already over 1 at 0.3 eV, the lowest energy that is looked at, so no onset is given. A clear window, in which it stays under 1 just above the plasmon, is looked for only where the plasmon lies under 5 eV.", "At 633 nm, depending on the polarisation, it reflects 57% along a, 61% along b and 60% along c, a contrast of 4 points.", "The absorption of a small sphere of it in water has no strong, clear peak between 0.5 and 5 eV, but rises to 25 μm² per μm³ by 5 eV. The sphere's plasmon needs ε₁ near −3.5 and a small ε₂.", "From 2.38 eV to 2.93 eV, ε₁ is negative for one polarisation and positive for another, and that is the widest of several such stretches. But to count as hyperbolic it has to be larger in size than ε₂ in both, and no such range is 0.05 eV wide. Within that stretch it comes nearest at 2.53 eV, where ε is 1.5 + 26i along a, −1.6 + 26i along b and −1.4 + 27i along c."]}, "run_times": {"this_property": ["r²SCAN single point with independent-particle optics (6 atoms, 720 k-points, 360-point k-mesh for the optics, 101 bands, k·p interpolation between the k-points): 94 s on 4 vCPUs (AMD EPYC)."]}}